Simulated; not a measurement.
{"formula": "TaO2I", "space_group": "Cmcm", "property": "relaxed structure and formation energy", "method": {"name": "r²SCAN+rVV10", "program": "dft", "known_error": "On layered crystals in our tests, it missed measured formation enthalpies by 0.08 eV per atom and volumes by 1.9% on average. Its competing phases and elements may have used any of our builds. Put on one zero, their energies agreed within 0.13 meV per atom in nine of ten, but about one magnetic run in fifty ended in another state."}, "notes": ["The values with spin–orbit coupling rest on a further run, with no atom moved. All the others leave it out.", "The hull is built from a list of measured and predicted phases of these elements, in the same method. Most of those were relaxed by a learned potential and then loosely by DFT, which in a few left the potential's cell as it was.", "In our tests the cohesive energies of 22 transition metals missed by 0.4 eV per atom on average, and a compound carries its elements' errors in proportion.", "A label such as O1 counts that element's sites, in the structure's order.", "The formation energy is relative to bcc Ta, O₂ molecules and solid I₂.", "Our list of phases has no other structure of this formula, so none was compared."], "caution": "Some of these results are doubtful; see the notes after them.", "values": {"formation_energy_eV_per_atom": -2.374, "energy_above_hull_meV_per_atom": 0, "cohesive_energy_eV_per_atom": 6.25, "band_gap_eV": 0.95, "gap_is_direct": false, "least_direct_gap_eV": 1.25, "density_g_per_cm3": 7.41, "volume_Å3_per_atom": 19.04, "magnetic_order": "none", "formation_energy_with_spin_orbit_eV_per_atom": -2.365, "band_gap_with_spin_orbit_eV": 0.95, "least_direct_gap_with_spin_orbit_eV": 1.11, "dimensions_of_bonding": 2, "is_polar": false, "nearest_neighbours_Å": {"Ta–O": 1.93, "Ta–I": 2.95}, "neighbours": {"Ta": "5 O (2 at 1.93, 2 at 2.02 and 1 at 2.05 Å) and 2 I at 2.95 Å [TaO₅I₂ pentagonal bipyramid]", "O1": "2 Ta at 1.93 Å (171° apart)", "O2": "3 Ta (2 at 2.02 and 1 at 2.05 Å)", "I": "2 Ta at 2.95 Å (79° apart)"}, "shortest_distances_of_other_pairs_Å": {"Ta–Ta": 3.36}, "lowest_mixture_of_other_formulas": [{"formula": "Ta2O5", "space_group": "C2/c", "share_of_atoms": 0.583, "formation_energy_eV_per_atom": -3.132, "structure_is_by_analogy": true}, {"formula": "TaOI3", "space_group": "C2/m", "share_of_atoms": 0.417, "formation_energy_eV_per_atom": -1.259, "structure_is_by_analogy": true}], "energy_above_that_mixture_meV_per_atom": -22}, "structure": {"cell": {"a": 3.841, "b": 20.999, "c": 3.777}, "sites": [["Ta", "4c", 0, 0.0662, 0.25], ["O", "4c", 0, 0.5731, 0.25], ["O", "4c", 0, 0.9685, 0.25], ["I", "4c", 0, 0.8257, 0.25]], "relaxed_in": "r²SCAN+rVV10", "before_relaxation": {"source": "a calculated one from the Alexandria database", "space_group": "Cmcm", "cell": {"a": 3.879, "b": 22.452, "c": 3.816}, "sites": [["Ta", "4c", 0, 0.0627, 0.25], ["O", "4c", 0, 0.5697, 0.25], ["O", "4c", 0, 0.9703, 0.25], ["I", "4c", 0, 0.8355, 0.25]]}}, "notes_on_the_results": {"notes": ["DFT reaches this structure both by itself and after a learned potential has taken the relaxation's first steps. No distortion of lower symmetry was looked for, except any that an order of spins or orbitals brings, so the crystal may be unstable against one.", "Through its 5 O and 2 I, Ta shares edges with 4 Ta, and corners with 2 Ta.", "The strongest bonds, judged by their lengths, form layers, and the shortest contact between those is I–I at 4.17 Å.", "No lower state came from starting with parallel or opposed spins.", "The band gap is indirect, from a point near k = (0, 1, 0.4) to the zone-boundary point k = (0, 1, 0). The least direct gap lies at Γ. Here k is in the reciprocal axes of the conventional cell.", "At its size, the gap in r²SCAN+rVV10 is typically 20 to 40% too narrow, by our tests, and can be under half the real one."]}, "run_times": {"relaxation_and_ground_state": ["The learned potential PET-MAD, first guess at the structure, which DFT may not use (8 atoms): 12 s on 4 vCPUs (AMD EPYC).", "r²SCAN+rVV10 single point, 7 runs (8 atoms): from 7 s (80 k-points, light settings) to 13 s (240 k-points) on 4 vCPUs, summing to 69 s.", "r²SCAN+rVV10 relaxation, 3 runs (8 atoms): from 10 s (60 k-points, 4 steps) to 20 s (120 k-points, 8 steps) on 4 vCPUs (AMD EPYC), summing to 42 s.", "r²SCAN+rVV10 relaxation (8 atoms, 240 k-points, 2 steps): 6 s on 16 vCPUs (AMD EPYC).", "r²SCAN+rVV10 single point with band energies (8 atoms, 128 k-points, bands at 167 k-points): 9 s on 16 vCPUs (AMD EPYC).", "r²SCAN+rVV10 single point with band energies, 2 runs (8 atoms, 128 k-points): 10 s (bands at 7 k-points) and 11 s (bands at 23 k-points) on 4 vCPUs (Intel Xeon).", "r²SCAN+rVV10+SOC single point with band energies (8 atoms, 80 k-points, bands at 11 k-points): 8 s on 16 vCPUs (AMD EPYC).", "Together these used 16 vCPU-minutes."]}}